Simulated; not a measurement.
{"material": "amorphous SiO₂/largely crystalline HfO₂ with an oxide layer of U, at 10.9×10¹⁴ cations/cm²", "family": "thinner and thicker dipole layers between amorphous silica and largely crystalline hafnia", "design": {"dopant": "U", "codopant": null, "share": 50, "cations": 12}, "added_cations_1e14_per_cm2": {"U": 10.88}, "method": "Learned potentials made this structure. NEP89 quenched the two films, and PET-MAD relaxed them, and then, with every mass set to 25 u, melted the middle of the stack at 5000 K, held it at 3200 K for 4.5 ps, cooled it to 1400 K in 9 ps and then to 100 K, and relaxed it. r²SCAN at 500 eV (PAW, Γ point, dipole correction) then relaxed it for up to 12 steps, towards 0.12 eV/Å. Atoms tagged 0 stayed where the potentials put them, and those tagged 2 moved as one body. The undoped stacks' and crystalline oxides' values were calculated beforehand in the DFT code, with the same PAW files. A threshold shift is the vacuum step of a blank, which is the same stack with a layer of HfO₂, less this stack's. The blank's layer has as many cations as this one. What HSE06 adds to the blank is taken from a blank with eight. No cell was tested for whether bonds still join the silica to the hafnia.", "check_against_measurements": "At this dose the method failed its check. With La, Al and Y, mean shifts from the blank were 0.37 V off, where predicting no shift gives 0.29, though the three came out in the measured order. From the stack with no layer, which wasn't the check's zero, they were 0.20 V off. The measured values were interpolated or scaled from other doses, and the other elements and quantities are unchecked at this one. No measured shift was compared for U.", "limits": "There is no silicon channel, gate metal or fixed charge, and the layer was put at the interface by hand. The potentials have no explicit long-range electrostatics. PET-MAD's energies favour large dipoles more than r²SCAN's do, so it probably exaggerates differences between layers. The slab's free faces can set its gap. The melt's height is fixed by an assumed volume for each oxide, which the added thickness mostly repeats.", "note": "This is one small glass. Its step scatters from glass to glass by 0.6 to 1.2 V, depending on the layer, so only the mean of many is a prediction. A state's shares are as the DFT code divides it among the atoms, and another division would give other shares.", "zero_of_the_shifts": "The blank only adds HfO₂ to HfO₂, which should shift nothing, yet its vacuum step lies 0.41 ± 0.05 V from that of the stack with no layer, for an unknown cause. So the zero of these shifts is unsure by about that much, and those from the blank were mostly more negative than the measured ones. This layer's mean shift is negative from the blank and positive from the stack with no layer, so the calculation doesn't show which way it moves a threshold.", "threshold_shift_of_all_cells_V": {"mean": -0.301, "standard_error": 0.068, "cells": 117, "mean_from_the_stack_with_no_layer": 0.096}, "r2SCAN": {"vacuum_step_hafnia_less_silica_eV": -0.621, "slab_gap_eV": 1.169, "highest_filled_state_shares": {"O": 0.95, "Si": 0.0, "Hf": 0.05, "U": 0.0}, "lowest_empty_state_shares": {"O": 0.1, "Si": 0.0, "Hf": 0.0, "U": 0.9}, "threshold_shift_V": -0.615, "largest_force_left_eV_per_angstrom": 0.071, "dopants": {"U": {"effective_coordination_number": 4.38, "oxygen_bond_angstrom": 1.999, "share_of_its_oxygens_on_Si": 0.09, "share_of_its_oxygens_on_Hf": 0.48}}, "Si_O_Si_bridges": 45, "oxygens_on_one_Si": 6, "O_O_bonds": 0}, "structure_from_the_learned_potentials": {"cell_angstrom": [10.5, 10.5, 33.0], "elements": "O Si O O Si Si O O O O O Si O Si O Si O O Si O O O O Si Si O Si O Si O Si O O O Si Si O O Si O O O Si O Si O Si Si Si O O O Si Si O O O Si O O O O O O O Si O O O O O O O O O Hf Hf O O O O O O O O Hf O O O O O O O Hf O O O O O O Hf Hf O O O O Hf O Hf Hf O O O Hf Hf O O O O Hf O O O Hf O Hf O O O Hf Hf Hf O Hf O Hf O Hf Hf Hf Hf O O Hf O O O U O U O U O O O U O O O U O O O O U U O O O O O O O O O O O U O O O O O O U U U O O U O O", "tags": "100000110010011000101101101111001010101110010001001100001110001000001010212211122222122112221212211112211111122111121221112122222222221111221111111111111111111111111111111111111111111111111111", "positions_angstrom": [[8.419, 9.453, 9.783], [5.124, 1.172, 6.378], [5.323, 3.706, 8.716], [8.865, 1.651, 6.081], [7.66, 2.62, 6.6], [10.136, 1.412, 7.052], [9.275, 2.097, 10.484], [3.688, 0.442, 10.541], [8.237, 4.099, 6.348], [4.528, 6.225, 8.722], [0.384, 8.364, 12.403], [8.641, 9.618, 8.208], [7.549, 8.554, 5.357], [3.394, 1.035, 12.026], [2.793, 2.563, 11.993], [0.167, 6.698, 8.742], [8.772, 8.165, 7.506], [3.753, 8.69, 9.184], [2.832, 9.983, 9.56], [9.89, 0.076, 7.93], [7.685, 1.391, 12.454], [10.095, 0.436, 17.991], [0.75, 8.021, 7.946], [9.82, 7.281, 11.799], [0.96, 9.818, 11.91], [2.434, 0.303, 8.242], [7.298, 8.737, 10.713], [6.196, 7.99, 13.866], [2.124, 3.268, 10.689], [3.215, 4.238, 10.027], [5.025, 7.752, 8.767], [9.002, 6.321, 5.538], [6.144, 1.802, 10.427], [10.246, 2.674, 8.08], [9.248, 1.605, 12.055], [6.013, 2.256, 8.913], [8.261, 0.481, 14.995], [3.163, 4.462, 7.319], [0.033, 2.699, 9.688], [1.498, 1.967, 9.873], [1.325, 4.565, 14.199], [3.552, 1.296, 5.998], [1.809, 5.321, 7.017], [5.368, 5.937, 14.967], [9.44, 5.14, 6.566], [1.423, 5.681, 8.57], [2.34, 0.419, 6.632], [8.234, 7.645, 16.588], [8.935, 7.883, 5.898], [7.305, 10.165, 7.484], [1.5, 9.553, 10.394], [4.482, 9.506, 17.496], [4.047, 4.688, 8.711], [1.264, 8.144, 6.397], [5.156, 1.198, 8.016], [0.493, 4.634, 6.296], [6.259, 7.862, 9.833], [6.285, 0.925, 11.782], [8.222, 7.842, 11.741], [9.471, 5.82, 8.044], [0.996, 1.225, 6.227], [10.416, 8.448, 5.494], [10.24, 5.569, 19.354], [2.024, 6.709, 6.15], [6.22, 2.295, 5.888], [6.49, 9.203, 6.436], [7.465, 2.416, 8.204], [5.609, 8.139, 7.291], [10.257, 7.002, 10.261], [2.268, 9.375, 6.11], [9.577, 6.029, 12.785], [5.518, 10.246, 5.701], [4.362, 5.022, 27.593], [7.121, 4.404, 19.024], [6.846, 10.271, 25.826], [8.321, 3.272, 27.212], [5.696, 6.71, 22.988], [5.578, 8.555, 23.893], [1.26, 6.956, 21.596], [1.596, 3.268, 25.827], [4.364, 8.52, 27.59], [6.843, 3.273, 25.83], [9.569, 3.28, 25.625], [4.364, 1.521, 27.59], [7.961, 6.156, 20.546], [5.731, 5.022, 26.12], [4.322, 10.274, 25.633], [8.12, 0.58, 22.948], [7.309, 0.072, 18.524], [1.596, 6.768, 25.829], [1.922, 1.516, 27.64], [9.616, 1.524, 27.579], [5.624, 0.069, 21.698], [0.483, 5.019, 26.112], [2.428, 1.295, 20.203], [7.176, 8.523, 27.641], [1.921, 5.016, 27.642], [0.443, 1.185, 23.907], [7.988, 6.735, 17.841], [7.6, 6.181, 23.323], [9.729, 9.992, 23.263], [0.486, 8.518, 26.11], [4.318, 6.774, 25.634], [5.397, 4.922, 23.899], [3.943, 2.711, 15.414], [0.504, 7.195, 16.924], [4.553, 10.301, 23.471], [5.634, 1.634, 23.918], [8.55, 4.092, 20.483], [0.486, 1.518, 26.109], [7.177, 1.521, 27.64], [9.768, 5.086, 21.841], [6.804, 8.561, 16.404], [6.45, 2.586, 18.409], [1.688, 1.022, 22.326], [1.922, 8.52, 27.64], [5.274, 6.484, 20.978], [6.845, 6.771, 25.83], [1.599, 10.269, 25.824], [3.192, 7.039, 20.758], [9.217, 8.91, 16.739], [8.234, 4.278, 14.372], [9.615, 5.024, 27.586], [6.826, 1.739, 22.182], [9.616, 8.52, 27.581], [8.322, 6.77, 27.214], [4.316, 3.277, 25.635], [9.569, 6.773, 25.625], [7.174, 5.021, 27.643], [3.067, 3.268, 27.219], [8.322, 10.27, 27.21], [5.734, 1.521, 26.119], [9.572, 10.272, 25.625], [3.069, 10.268, 27.216], [2.772, 4.916, 23.92], [1.682, 6.773, 23.572], [6.308, 3.891, 16.53], [8.911, 4.814, 23.604], [3.068, 6.768, 27.219], [5.734, 8.522, 26.118], [9.722, 7.041, 21.033], [0.333, 5.288, 24.056], [4.773, 2.962, 21.644], [6.505, 6.324, 19.165], [1.781, 9.757, 16.786], [3.543, 7.083, 22.761], [8.273, 2.291, 17.371], [3.869, 3.416, 23.497], [9.955, 2.694, 12.99], [10.428, 2.487, 17.655], [2.776, 5.199, 16.543], [10.082, 4.304, 14.35], [6.434, 9.842, 11.477], [3.169, 5.031, 20.178], [4.533, 10.136, 14.99], [4.921, 7.995, 15.872], [2.9, 9.946, 22.577], [3.159, 1.575, 23.818], [2.25, 0.031, 12.69], [7.861, 0.262, 16.712], [10.316, 4.505, 16.734], [0.219, 10.449, 21.628], [2.173, 3.08, 21.937], [3.214, 7.683, 15.472], [5.337, 9.935, 19.571], [7.132, 6.293, 13.588], [9.886, 2.871, 19.478], [0.622, 3.997, 10.578], [7.949, 3.468, 22.421], [3.745, 8.882, 20.203], [0.226, 2.186, 15.848], [1.636, 3.707, 18.528], [7.325, 2.252, 20.254], [5.106, 6.44, 17.57], [10.078, 8.434, 19.446], [6.388, 5.429, 12.191], [4.907, 1.119, 12.65], [0.678, 9.095, 18.085], [5.909, 1.299, 16.777], [9.092, 8.32, 22.293], [2.033, 7.325, 18.947], [4.92, 1.304, 19.317], [2.754, 1.614, 17.545], [8.356, 6.857, 15.172], [1.129, 5.665, 17.959], [3.132, 3.066, 20.048], [4.567, 4.505, 16.41], [4.589, 3.574, 18.404], [6.389, 8.362, 19.551], [3.792, 0.811, 16.269], [0.676, 8.456, 24.04], [10.151, 0.255, 12.066]]}, "structure_after_r2SCAN": {"cell_angstrom": [10.5, 10.5, 33.0], "elements": "O Si O O Si Si O O O O O Si O Si O Si O O Si O O O O Si Si O Si O Si O Si O O O Si Si O O Si O O O Si O Si O Si Si Si O O O Si Si O O O Si O O O O O O O Si O O O O O O O O O Hf Hf O O O O O O O O Hf O O O O O O O Hf O O O O O O Hf Hf O O O O Hf O Hf Hf O O O Hf Hf O O O O Hf O O O Hf O Hf O O O Hf Hf Hf O Hf O Hf O Hf Hf Hf Hf O O Hf O O O U O U O U O O O U O O O U O O O O U U O O O O O O O O O O O U O O O O O O U U U O O U O O", "tags": "100000110010011000101101101111001010101110010001001100001110001000001010212211122222122112221212211112211111122111121221112122222222221111221111111111111111111111111111111111111111111111111111", "positions_angstrom": [[8.42, 9.458, 9.786], [5.124, 1.172, 6.378], [5.323, 3.706, 8.716], [8.865, 1.651, 6.081], [7.66, 2.62, 6.6], [10.136, 1.412, 7.052], [9.277, 2.102, 10.48], [3.696, 0.45, 10.536], [8.237, 4.099, 6.348], [4.528, 6.225, 8.722], [0.375, 8.405, 12.402], [8.641, 9.618, 8.208], [7.549, 8.554, 5.357], [3.404, 1.042, 12.02], [2.794, 2.566, 11.988], [0.167, 6.698, 8.742], [8.772, 8.165, 7.506], [3.753, 8.69, 9.184], [2.837, 9.986, 9.559], [9.89, 0.076, 7.93], [7.688, 1.387, 12.45], [10.123, 0.706, 17.913], [0.75, 8.021, 7.946], [9.83, 7.317, 11.792], [0.968, 9.854, 11.909], [2.434, 0.303, 8.242], [7.293, 8.745, 10.705], [6.262, 8.137, 13.934], [2.124, 3.267, 10.682], [3.219, 4.239, 10.03], [5.025, 7.752, 8.767], [9.002, 6.321, 5.538], [6.15, 1.803, 10.426], [10.246, 2.674, 8.08], [9.245, 1.639, 12.055], [6.013, 2.256, 8.913], [8.305, 0.616, 15.018], [3.163, 4.462, 7.319], [0.038, 2.699, 9.686], [1.502, 1.966, 9.865], [1.41, 4.534, 14.075], [3.552, 1.296, 5.998], [1.809, 5.321, 7.017], [5.466, 6.064, 14.958], [9.44, 5.14, 6.566], [1.423, 5.681, 8.57], [2.34, 0.419, 6.632], [8.245, 7.832, 16.603], [8.935, 7.883, 5.898], [7.305, 10.165, 7.484], [1.501, 9.57, 10.395], [4.425, 9.65, 17.502], [4.047, 4.688, 8.711], [1.264, 8.144, 6.397], [5.156, 1.198, 8.016], [0.493, 4.634, 6.296], [6.258, 7.861, 9.836], [6.29, 0.928, 11.778], [8.218, 7.853, 11.747], [9.471, 5.82, 8.044], [0.996, 1.225, 6.227], [10.416, 8.448, 5.494], [10.511, 5.939, 19.342], [2.024, 6.709, 6.15], [6.22, 2.295, 5.888], [6.49, 9.203, 6.436], [7.465, 2.416, 8.204], [5.609, 8.139, 7.291], [10.25, 7.012, 10.259], [2.268, 9.375, 6.11], [9.613, 6.08, 12.807], [5.518, 10.246, 5.701], [4.39, 5.236, 27.616], [7.004, 4.586, 19.121], [6.874, 10.484, 25.848], [8.349, 3.485, 27.235], [5.7, 6.928, 23.015], [5.599, 8.772, 23.901], [1.283, 7.181, 21.628], [1.624, 3.482, 25.849], [4.392, 8.734, 27.612], [6.871, 3.486, 25.853], [9.596, 3.493, 25.648], [4.392, 1.734, 27.613], [8.047, 6.369, 20.458], [5.759, 5.236, 26.143], [4.349, 10.487, 25.656], [8.14, 0.721, 22.983], [7.344, 0.364, 18.579], [1.624, 6.981, 25.852], [1.95, 1.73, 27.663], [9.644, 1.737, 27.601], [5.62, 0.294, 21.697], [0.511, 5.232, 26.134], [2.389, 1.541, 20.279], [7.204, 8.736, 27.664], [1.949, 5.229, 27.664], [0.473, 1.398, 23.924], [7.99, 6.884, 17.82], [7.599, 6.377, 23.293], [9.781, 10.168, 23.306], [0.514, 8.731, 26.132], [4.346, 6.987, 25.657], [5.389, 5.116, 23.887], [3.894, 2.85, 15.557], [0.634, 7.39, 16.942], [4.57, 10.502, 23.5], [5.654, 1.853, 23.915], [8.464, 4.276, 20.572], [0.514, 1.731, 26.132], [7.205, 1.734, 27.663], [9.748, 5.303, 21.824], [6.846, 8.775, 16.433], [6.454, 2.758, 18.455], [1.703, 1.219, 22.342], [1.95, 8.733, 27.663], [5.303, 6.7, 20.988], [6.873, 6.984, 25.853], [1.627, 10.482, 25.846], [3.204, 7.276, 20.788], [9.255, 9.078, 16.783], [8.331, 4.424, 14.493], [9.643, 5.237, 27.609], [6.885, 1.901, 22.25], [9.644, 8.733, 27.604], [8.35, 6.983, 27.236], [4.344, 3.49, 25.658], [9.597, 6.986, 25.647], [7.202, 5.234, 27.666], [3.095, 3.481, 27.242], [8.35, 10.483, 27.233], [5.761, 1.734, 26.141], [9.6, 10.485, 25.647], [3.096, 10.481, 27.239], [2.805, 5.156, 23.978], [1.707, 6.999, 23.608], [6.339, 4.037, 16.546], [8.952, 5.053, 23.624], [3.096, 6.981, 27.242], [5.762, 8.735, 26.141], [9.776, 7.293, 21.008], [0.368, 5.521, 24.052], [4.73, 3.283, 21.543], [6.513, 6.533, 19.182], [1.726, 9.902, 16.589], [3.571, 7.281, 22.781], [8.26, 2.54, 17.348], [3.855, 3.642, 23.546], [9.899, 2.767, 12.988], [10.407, 2.767, 17.639], [2.814, 5.437, 16.516], [10.174, 4.359, 14.349], [6.427, 9.843, 11.477], [3.065, 5.37, 20.015], [4.494, 10.274, 15.018], [4.974, 8.186, 15.789], [2.914, 10.142, 22.613], [3.194, 1.795, 23.826], [2.269, 0.038, 12.687], [7.892, 0.477, 16.735], [10.447, 4.715, 16.792], [0.244, 10.648, 21.661], [2.209, 3.367, 21.968], [3.301, 7.837, 15.303], [5.414, 10.145, 19.588], [7.225, 6.404, 13.633], [9.807, 3.227, 19.464], [0.628, 4.0, 10.568], [7.978, 3.639, 22.507], [3.884, 9.098, 20.254], [0.15, 2.442, 15.776], [1.674, 3.802, 18.571], [7.303, 2.437, 20.31], [5.144, 6.606, 17.534], [10.125, 8.702, 19.405], [6.489, 5.495, 12.282], [4.916, 1.134, 12.646], [0.705, 9.29, 17.989], [5.899, 1.43, 16.802], [9.128, 8.516, 22.296], [2.124, 7.698, 18.947], [4.895, 1.496, 19.335], [2.652, 1.634, 17.633], [8.423, 7.07, 15.173], [1.374, 5.894, 18.031], [3.158, 3.299, 20.081], [4.62, 4.683, 16.412], [4.573, 3.747, 18.367], [6.491, 8.592, 19.58], [3.757, 0.928, 16.351], [0.704, 8.676, 24.058], [10.18, 0.312, 12.085]]}, "run_times": ["melt and quench of 2 cells with the learned potential PET-MAD, 64 runs (192 atoms): 3,184 to 7,906 s each on 4 vCPUs (AMD EPYC, Intel Xeon).", "r²SCAN relaxation, 128 runs (192 atoms): 1,016 to 10,690 s each on 16 vCPUs (AMD EPYC, Intel Xeon).", "HSE06 single point, 4 runs (192 atoms): 844 to 1,442 s each on 16 vCPUs (AMD EPYC)."]}